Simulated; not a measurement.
{"formula": "Sr2Ca2Zn3", "space_group": "R-3m", "property": "optical response and colour of a metal", "method": {"name": "r²SCAN", "program": "dft", "known_error": "In our tests on 21 metals, its reflectance near 633 nm missed the measured one by 4 percentage points in the median, but by 19 to 28 in copper, TiN and AuAl₂, and in an earlier test by 38 in VN."}, "notes": ["The spectrum is that of independent particles, without local fields or spin–orbit coupling. The free electrons' damping isn't calculated, but taken as 0.1 eV. The transitions between bands are smeared by 0.1 eV, and their lifetimes, which would smooth peaks and dips, are left out.", "A reflectance is a flat surface's at normal incidence, and the colour is that of its mirror reflection in daylight. They and ε are means over polarisations. The film is free-standing and has that mean ε, and the sunlight is AM1.5G. The sphere is far smaller than the wavelength, and a value for a range is a mean over photon energy.", "The lowest plasmon is taken as the first energy at which ε₁ rises through zero with an ε₂ under 2, or under 5 if that zero is sharp. The strongest peak of energy loss can lie far higher. Over 8 eV ε₁ often grazes zero, so the plasmon can be many eV wide, and another zero could have counted. Its energy hasn't been tested against measurement."], "structure": {"cell": {"a": 5.252, "c": 26.911}, "sites": [["Sr", "6c", 0, 0, 0.1222], ["Ca", "6c", 0, 0, 0.3708], ["Zn", "3a", 0, 0, 0], ["Zn", "6c", 0, 0, 0.2567]], "relaxed_in": "r²SCAN", "starting_structure": "a calculated one from the Alexandria database"}, "values": {"unscreened_plasma_energy_of_free_electrons_eV": 2.57, "least_unscreened_plasma_energy_over_polarisations_eV": 2.5, "polarisation_of_plasmon_and_onset": "none, as they are those of the mean ε", "lowest_plasmon_eV": 9.35, "interband_onset_eV": null, "reflectance_percent": {"450 nm": 54, "550 nm": 55, "633 nm": 60, "650 nm": 61}, "permittivity_at_633_nm": {"ε1": -6.2, "ε2": 7.7}, "interband_ε2": {"0.5 eV": 119, "0.75 eV": 64, "1 eV": 31, "1.25 eV": 19, "1.5 eV": 9.9, "2 eV": 7.5, "3 eV": 4.2, "5 eV": 3.9}, "plasmonic_quality_−ε1/ε2_at_633_nm": 0.8, "colour_CIELAB": {"L*": 80, "a*": 1, "b*": 2, "C*": 3}, "sunlight_absorbed_by_an_opaque_piece_percent": 33, "daylight_through_a_10_nm_film_percent": 46, "width_of_hyperbolic_range_eV": 0.0, "absorption_of_a_small_sphere_in_water_um2_per_um3": {"400 to 700 nm": 43, "700 to 1350 nm": 6.0}, "mean_interband_ε2_from_800_to_2500_nm": 43}, "ground_state": {"method": "r²SCAN", "program": "dft", "energy_above_hull_meV_per_atom": 68, "magnetic_order": "none"}, "notes_on_the_results": {"notes": ["The free electrons' plasma energy is 2.57 eV (2.6 across c and 2.5 along c). The mean ε₁ first rises through zero at 0.25 eV, but with an ε₂ of 158 that is too damped to count as a plasmon. The lowest zero that is sharp, or has little loss, is the plasmon at 9.35 eV.", "Up to 8 eV, the mean ε₂ of the transitions between bands has a local peak of 5.2 at 4.4 eV. It is already over 1 at 0.3 eV, the lowest energy that is looked at, so no onset is given. A clear window, in which it stays under 1 just above the plasmon, is looked for only where the plasmon lies under 5 eV.", "At 633 nm, depending on the polarisation, it reflects 62% across c and 56% along c, a contrast of 5 points by the unrounded values.", "Between 0.5 and 5 eV, a small sphere of it in water absorbs with its most prominent peak at 3.09 eV, where its cross-section for each volume is 81 μm² per μm³ and ε is −2.5 + 3.5i for the polarisation that absorbs most. By 5 eV that cross-section has risen further, to 119. The sphere's plasmon needs ε₁ near −3.5 and a small ε₂.", "From 3.91 eV to 4.34 eV, ε₁ is negative for one polarisation and positive for another, and that is the widest of several such stretches. But to count as hyperbolic it has to be larger in size than ε₂ in both, and no such range is 0.05 eV wide. Within that stretch it comes nearest at 4.12 eV, where ε is 0.58 + 4.2i across c and −0.78 + 4.3i along c."]}, "run_times": {"this_property": ["r²SCAN single point with independent-particle optics (7 atoms, 256 k-points, 117 bands, k·p interpolation between the k-points): 96 s on 4 vCPUs (Intel Xeon)."]}}